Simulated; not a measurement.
{"series": "H that takes the H off one passivated site (at H106, a dangling bond on Ge, backed by two Si and one Ge) in a stack of SiO₂ on relaxed Si₀.₅Ge₀.₅(001), by that H", "what_changes": "that H", "about": "These values are gathered from the members' own records, and the series may have further members that aren't given here. A pair of members is compared in the methods that have both. The methods disagree on it if two put it in opposite orders, each by more than any stated margin, and it's otherwise too close to tell if one is within that margin. Signs are counted likewise. A percentage is null where the mean size is within the margin. Agreement between methods doesn't show that they're right.", "quantities": [{"quantity": "the barrier from the start, in eV", "methods_and_checks": ["Plane-wave PAW DFT, with waves that fade out about a cutoff of 510 eV and end at 561, the one k-point (¼, ¼, ¼) and 0.01 eV of Gaussian smearing. A learned potential proposed each route, and r²SCAN and HSE06 each relaxed its ends and its elastic band, unless a member's note says otherwise. The other hybrids are single points on HSE06's path, and the other functionals on r²SCAN's. Each member has its own lowest route, so the partner atoms can differ, as well as what the series changes. A route has a start and an end. Each is this route's own local minimum, with the reactants or the products side by side, and their lowest form can lie well under it. A site alone was relaxed once from the clean stack's structure, with no search for lower forms. Against 10 measured activation energies of H₂'s reaction with dangling bonds and of the H's loss, with zero-point terms, HSE06 was 0.35 eV off on average (16% of their size). That missed our marks, but beat predicting no change between like cases. The others' mean misses were: HISS 0.36 eV (17%), r²SCAN 0.39 eV (18%). At the Si and Ge of a channel, its barriers counted from H₂ in the gas were on average 0.33 eV too low (21%), and its energies to free an H atom 0.48 eV too high (18%). Some of the measured barriers count from H₂ dissolved in the oxide, which could move that first error by 0.1 eV (6%) either way. Those are all in Si, SiGe, SiC or SiO₂, and no other material's, passivant's or step's energy was checked. For SiO₂ on relaxed Si₀.₅Ge₀.₅(001), the HSE06 barrier for electrons from Si₀.₅Ge₀.₅ into amorphous SiO₂, as a mean over its interfaces, is 0.82 eV (27%) under one laboratory's measurement. "], "members": [{"member": "H in a bond of the channel, with the charge +1", "note": "The step is Ge–H + H in a bond of the channel → bare Ge + H₂, in a cell of charge +1.", "HSE06": 1.09, "HISS": 1.34, "r²SCAN": 0.95}, {"member": "H in a bond of the channel, with the charge −1", "note": "The step is Ge–H + H in a bond of the channel → bare Ge + H₂, in a cell of charge −1. In HSE06 and r²SCAN H214 starts on Si97 alone, and not midway in a bond.", "HSE06": 0.45, "HISS": 0.58, "r²SCAN": 0.41}, {"member": "a proton on an anion", "note": "The step is Ge–H + H on an anion → bare Ge + H₂, in a cell of charge +1. In r²SCAN another route's start, with the reactants placed otherwise, lies 0.26 eV under this one's, so the barrier from there is that much higher.", "HSE06": 0.66, "HISS": 0.79, "r²SCAN": 0.56}], "agreement": {"margin": 0.05, "all methods": {"on_each_member's_sign": {"agree": 3, "disagree": 0}, "on_each_pair's_order": {"agree": 3, "disagree": 0}}, "HISS against HSE06": {"on_each_member's_sign": {"agree": 3, "disagree": 0}, "on_each_pair's_order": {"agree": 3, "disagree": 0}, "mean_difference": 0.17, "mean_absolute_difference_as_percent_of_the_mean_size": 23.2, "mean_absolute_difference_in_changes_between_members_as_percent_of_their_mean_size": 18.8}, "r²SCAN against HSE06": {"on_each_member's_sign": {"agree": 3, "disagree": 0}, "on_each_pair's_order": {"agree": 3, "disagree": 0}, "mean_difference": -0.0933, "mean_absolute_difference_as_percent_of_the_mean_size": 12.7, "mean_absolute_difference_in_changes_between_members_as_percent_of_their_mean_size": 15.6}}}, {"quantity": "the reverse barrier, in eV", "methods_and_checks": ["Plane-wave PAW DFT, with waves that fade out about a cutoff of 510 eV and end at 561, the one k-point (¼, ¼, ¼) and 0.01 eV of Gaussian smearing. A learned potential proposed each route, and r²SCAN and HSE06 each relaxed its ends and its elastic band, unless a member's note says otherwise. The other hybrids are single points on HSE06's path, and the other functionals on r²SCAN's. Each member has its own lowest route, so the partner atoms can differ, as well as what the series changes. A route has a start and an end. Each is this route's own local minimum, with the reactants or the products side by side, and their lowest form can lie well under it. A site alone was relaxed once from the clean stack's structure, with no search for lower forms. Against 10 measured activation energies of H₂'s reaction with dangling bonds and of the H's loss, with zero-point terms, HSE06 was 0.35 eV off on average (16% of their size). That missed our marks, but beat predicting no change between like cases. The others' mean misses were: HISS 0.36 eV (17%), r²SCAN 0.39 eV (18%). At the Si and Ge of a channel, its barriers counted from H₂ in the gas were on average 0.33 eV too low (21%), and its energies to free an H atom 0.48 eV too high (18%). Some of the measured barriers count from H₂ dissolved in the oxide, which could move that first error by 0.1 eV (6%) either way. Those are all in Si, SiGe, SiC or SiO₂, and no other material's, passivant's or step's energy was checked. For SiO₂ on relaxed Si₀.₅Ge₀.₅(001), the HSE06 barrier for electrons from Si₀.₅Ge₀.₅ into amorphous SiO₂, as a mean over its interfaces, is 0.82 eV (27%) under one laboratory's measurement. "], "members": [{"member": "H in a bond of the channel, with the charge +1", "note": "The step is Ge–H + H in a bond of the channel → bare Ge + H₂, in a cell of charge +1.", "HSE06": 0.39, "HISS": 0.57, "r²SCAN": 0.22}, {"member": "H in a bond of the channel, with the charge −1", "note": "The step is Ge–H + H in a bond of the channel → bare Ge + H₂, in a cell of charge −1. In HSE06 and r²SCAN H214 starts on Si97 alone, and not midway in a bond.", "HSE06": 0.32, "HISS": 0.42, "r²SCAN": 0.26}, {"member": "a proton on an anion", "note": "The step is Ge–H + H on an anion → bare Ge + H₂, in a cell of charge +1. In r²SCAN another route's start, with the reactants placed otherwise, lies 0.26 eV under this one's, so the barrier from there is that much higher.", "HSE06": 0.51, "HISS": 0.62, "r²SCAN": 0.52}], "agreement": {"margin": 0.05, "all methods": {"on_each_member's_sign": {"agree": 3, "disagree": 0}, "on_each_pair's_order": {"agree": 1, "disagree": 0, "too_close_to_tell": 2}}, "HISS against HSE06": {"on_each_member's_sign": {"agree": 3, "disagree": 0}, "on_each_pair's_order": {"agree": 2, "disagree": 0, "too_close_to_tell": 1}, "mean_difference": 0.13, "mean_absolute_difference_as_percent_of_the_mean_size": 32.0, "mean_absolute_difference_in_changes_between_members_as_percent_of_their_mean_size": 42.1}, "r²SCAN against HSE06": {"on_each_member's_sign": {"agree": 3, "disagree": 0}, "on_each_pair's_order": {"agree": 2, "disagree": 0, "too_close_to_tell": 1}, "mean_difference": -0.0733, "mean_absolute_difference_as_percent_of_the_mean_size": 19.7, "mean_absolute_difference_in_changes_between_members_as_percent_of_their_mean_size": 94.7}}}, {"quantity": "the reaction energy, in eV", "methods_and_checks": ["Plane-wave PAW DFT, with waves that fade out about a cutoff of 510 eV and end at 561, the one k-point (¼, ¼, ¼) and 0.01 eV of Gaussian smearing. A learned potential proposed each route, and r²SCAN and HSE06 each relaxed its ends and its elastic band, unless a member's note says otherwise. The other hybrids are single points on HSE06's path, and the other functionals on r²SCAN's. Each member has its own lowest route, so the partner atoms can differ, as well as what the series changes. A route has a start and an end. Each is this route's own local minimum, with the reactants or the products side by side, and their lowest form can lie well under it. A site alone was relaxed once from the clean stack's structure, with no search for lower forms. Against 10 measured activation energies of H₂'s reaction with dangling bonds and of the H's loss, with zero-point terms, HSE06 was 0.35 eV off on average (16% of their size). That missed our marks, but beat predicting no change between like cases. The others' mean misses were: HISS 0.36 eV (17%), r²SCAN 0.39 eV (18%). At the Si and Ge of a channel, its barriers counted from H₂ in the gas were on average 0.33 eV too low (21%), and its energies to free an H atom 0.48 eV too high (18%). Some of the measured barriers count from H₂ dissolved in the oxide, which could move that first error by 0.1 eV (6%) either way. Those are all in Si, SiGe, SiC or SiO₂, and no other material's, passivant's or step's energy was checked. For SiO₂ on relaxed Si₀.₅Ge₀.₅(001), the HSE06 barrier for electrons from Si₀.₅Ge₀.₅ into amorphous SiO₂, as a mean over its interfaces, is 0.82 eV (27%) under one laboratory's measurement. "], "members": [{"member": "H in a bond of the channel, with the charge +1", "note": "The step is Ge–H + H in a bond of the channel → bare Ge + H₂, in a cell of charge +1.", "HSE06": 0.7, "HISS": 0.78, "r²SCAN": 0.73}, {"member": "H in a bond of the channel, with the charge −1", "note": "The step is Ge–H + H in a bond of the channel → bare Ge + H₂, in a cell of charge −1. In HSE06 and r²SCAN H214 starts on Si97 alone, and not midway in a bond.", "HSE06": 0.13, "HISS": 0.16, "r²SCAN": 0.15}, {"member": "a proton on an anion", "note": "The step is Ge–H + H on an anion → bare Ge + H₂, in a cell of charge +1. In r²SCAN another route's start, with the reactants placed otherwise, lies 0.26 eV under this one's, so the barrier from there is that much higher.", "HSE06": 0.15, "HISS": 0.17, "r²SCAN": 0.04}], "agreement": {"margin": 0.05, "all methods": {"on_each_member's_sign": {"agree": 2, "disagree": 0, "too_close_to_tell": 1}, "on_each_pair's_order": {"agree": 2, "disagree": 0, "too_close_to_tell": 1}}, "HISS against HSE06": {"on_each_member's_sign": {"agree": 3, "disagree": 0}, "on_each_pair's_order": {"agree": 2, "disagree": 0, "too_close_to_tell": 1}, "mean_difference": 0.0433, "mean_absolute_difference_as_percent_of_the_mean_size": 13.3, "mean_absolute_difference_in_changes_between_members_as_percent_of_their_mean_size": 10.5}, "r²SCAN against HSE06": {"on_each_member's_sign": {"agree": 2, "disagree": 0, "too_close_to_tell": 1}, "on_each_pair's_order": {"agree": 2, "disagree": 0, "too_close_to_tell": 1}, "mean_difference": -0.02, "mean_absolute_difference_as_percent_of_the_mean_size": 16.3, "mean_absolute_difference_in_changes_between_members_as_percent_of_their_mean_size": 24.6}}}]}